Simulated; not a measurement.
{"formula": "CsPbI2Br", "space_group": "Pnma", "property": "the gap in a hybrid that is tuned to an exact condition in this crystal", "method": {"name": "an optimally tuned hybrid, starting from the crystal as relaxed in r²SCAN+rVV10", "program": "Our DFT code; Quantum ESPRESSO 7.5 and the patched development version 8.0dev_s227 for the tuning; Wannier90 4.0.3", "run_in": "an optimally tuned hybrid with spin–orbit coupling", "in_general": "It is a PBE-based variant of Wing et al.'s hybrid (arXiv:2012.03278). Exact exchange has a share 1/ε∞ at long range. At short range it is tuned until removing an electron from a valence Wannier function costs its level's depth. Elements beyond Ni bring spin–orbit coupling. On 16 simple solids' measured cells, ours missed measured gaps by 0.13 eV on average, 0.4 at worst, allowing for omitted zero-point motion. Quantum ESPRESSO gives the energies, Wannier90 the function, pydefect the images' term and our DFT code the bands. Our own scripts find the share and the function's level and spread, and take spin–orbit coupling and off-mesh edges from a simpler hybrid.", "caveats": ["With r²SCAN's permittivity in place of a hybrid's, this version's gaps lay 0.1 eV under the published method's on average in 16 solids, and 0.3 eV under at most.", "The real perovskite has I and Br mixed. This is an ordered model of it."]}, "notes": ["The crystal as relaxed in r²SCAN+rVV10 was calculated, with no atom moved, in a hybrid based on PBE whose share of exact exchange changes smoothly with the distance between electrons, from one value to another, and is half-way at 1.3 Å. That distance, set by a range parameter of 0.2 per bohr, is held fixed. Quantum ESPRESSO and Wannier90 tuned the share, and our DFT code gave the bands.", "None of the solids behind this hybrid's stated error has an element beyond Ba, so its error here may be larger."], "values": {"band_gap_by_the_optimally_tuned_hybrid_in_eV": 2.03, "excess_of_the_least_direct_gap_over_the_band_gap_by_the_optimally_tuned_hybrid_in_eV": 0, "tuned_share_of_exact_exchange_at_short_range_in_%": 46.7, "spread_of_the_Wannier_function_that_it's_tuned_on_in_Å²": 2.68}, "structure": {"cell": {"a": 8.96, "b": 11.59, "c": 8.555}, "sites": [["Cs", "4c", 0.0803, 0.25, 0.5038], ["Pb", "4a", 0, 0, 0], ["I", "8d", 0.2025, 0.5485, 0.6979], ["Br", "4c", 0.4802, 0.25, 0.5877]], "relaxed_in": "r²SCAN+rVV10", "starting_structure": "a guess, made by putting Br on a third of the I sites of the black orthorhombic CsPbI3 from the Crystallography Open Database"}, "notes_on_the_results": {"notes": ["At long range the share is 21.5%, the inverse of the electronic permittivity, which by perturbation theory in r²SCAN is 4.65, the mean of the principal values 4.15, 4.81 and 4.99.", "The share at short range was tuned on a Wannier function of the topmost isolated valence bands (9 per formula unit). Of the functions nearest to I, which make up 84% of the levels near the valence top, it had the highest mean level in a first trial. Its centre is at I, and its spread is 2.68 Å².", "In exact theory, taking an electron out of the highest filled level costs just that level's depth. A solid's bands are too spread out to show whether a hybrid obeys this, so it is asked of the function. In a cell of 40 atoms, with 0.37 eV added for the hole's periodic images, taking the electron out cost 0.32 eV more than the depth at a share of 29%, and 0.01 eV more than the depth at a share of 46%. A straight line through those gives the tuned share, 46.7%. An error of a tenth in the images' term would move that by 2.1 points.", "Band gap in the tuned hybrid, with spin–orbit coupling: 2.03 eV, direct, at Γ. Without the coupling the band gap is 3.17 eV. The change that the coupling makes was found on a coarser k-mesh."]}, "run_times": {"this_calculation": ["Our DFT code, r²SCAN DFPT permittivity and Born charges with their ground state (20 atoms, 24 k-points, 90-point k-mesh for the density and further k-points of its own for the field's response): 3.5 min on 16 vCPUs (AMD EPYC).", "pydefect, image-charge correction: 2 s on 4 vCPUs (AMD EPYC).", "Our DFT code, PBE-based global hybrid single point with band energies, 2 runs (20 atoms): 76 s (4 k-points, bands at 1 k-point) and 2.5 min (12 k-points, bands at 2 k-points) on 32 vCPUs (AMD EPYC).", "Our DFT code, range-separated hybrid single point, 2 runs (20 atoms): 65 s (4 k-points) and 2.4 min (12 k-points) on 32 vCPUs (AMD EPYC).", "Our DFT code, r²SCAN+SOC single point with band energies (20 atoms, 8 k-points, with a search for the band edges over many further k-points): 44 s on 16 vCPUs (Intel Xeon).", "Our DFT code, PBE-based global hybrid+SOC single point (20 atoms, 4 k-points): 11 min on 32 vCPUs (AMD EPYC)."]}}